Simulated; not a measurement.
{"formula": "Cd3ZnSe4", "space_group": "P-43m", "property": "point defect", "of": {"defect": "N on Se's site"}, "method": {"name": "HSE06 supercell at one k-point, with the atoms held where r²SCAN+rVV10 left them after a search in PBEsol, and corrected for its size", "program": "VASP 6.6.1, with our DFT code for the band gap and the permittivities, and pydefect 0.10.1 for the correction", "known_error": "Only two deep acceptors' levels were checked, which were 0.06 and 0.13 eV deeper than measured; it binds localised holes less deeply than our study in r²SCAN, by up to 2 eV in the widest gaps."}, "notes": ["Charges from +3 to −1 were calculated, in a supercell of 48 atoms whose images lie 10.4 Å apart. There, at one mean-value k-point, away from Γ, VASP relaxed 16 defect structures with PBEsol, and then, with r²SCAN+rVV10, the best at each charge that the defect held. A relaxation stops, often at its first step in the second functional, once it is predicted to gain under 4 meV more in the first or 8 meV in the second, and that gain is counted. One that runs out of steps may have up to 50 meV left. The size correction (after Kumagai and Oba) uses a static permittivity of 9.8.", "Only the nearest neighbours are listed, so longer bonds may be left out.", "The remaining notes are on the crystal's structure and ground state.", "The gap in r²SCAN+rVV10 is typically 20 to 30% too narrow, by our tests."], "caution": "Some of these results are doubtful; see the notes after them.", "values": {"host_band_gap_eV": 1.7, "stable_charges": [1, 0, -1], "further_charges_may_be_stable": true, "transition_levels": [{"charges": "+1/0", "above_valence_band_eV": 0.13, "below_conduction_band_eV": 1.57}, {"charges": "0/-1", "above_valence_band_eV": 0.14, "below_conduction_band_eV": 1.55}]}, "structure": {"cell": {"a": 5.984}, "sites": [["Cd", "3c", 0, 0.5, 0.5], ["Zn", "1a", 0, 0, 0], ["Se", "4e", 0.2376, 0.2376, 0.2376]], "relaxed_in": "r²SCAN+rVV10", "starting_structure": "a calculated one from the Materials Project"}, "ground_state": {"method": "r²SCAN+rVV10", "program": "our DFT code", "energy_above_hull_meV_per_atom": 9, "magnetic_order": "none"}, "notes_on_the_results": {"notes": ["VASP then ran HSE06 on five of the defect's structures and on the perfect cell, with the atoms held. Those are the states that were stable in r²SCAN or might become so, and the hybrid hasn't tested any other charge. The valence-band top is the perfect cell's highest level, moved by r²SCAN's step from its k-point to the true top, and the gap of 1.7 eV is HSE06's by our DFT code.", "As the Fermi level rises through the gap, the defect's charge goes from +1 to 0, then −1. (+1/0) lies 0.13 eV above the valence-band top and 1.57 eV below the conduction-band bottom. (0/−1) lies 0.14 eV above the valence-band top and 1.55 eV below the conduction-band bottom.", "Counting from the valence-band top, the study from r²SCAN+rVV10's energies, in the same gap, has (0/−1) at 0.21 eV. That study's energy at a charge of 0 isn't plain r²SCAN's, whose self-interaction tends to spread a carrier. The trapped hole's energy is taken from its orbital, as calculated in the same structure without that carrier.", "At a charge of −1, it has 1 Zn at 1.94 Å and 3 Cd at 2.18 Å, where Se had 1 Zn at 2.46 Å and 3 Cd at 2.64 Å. At a charge of 0, with one unpaired electron and 60% of the atoms' spin on one N, it has 1 Zn at 1.95 Å and 3 Cd at 2.22 to 2.27 Å, where Se had 1 Zn at 2.46 Å and 3 Cd at 2.64 Å. At a charge of +1, it has 1 Zn at 1.98 Å, 1 Se at 1.99 Å and 2 Cd at 2.26 Å, where Se had 1 Zn at 2.46 Å and 3 Cd at 2.64 Å (of which 1 Cd is now 4.39 Å away), and lies 1.2 Å off the site, and one Se atom has moved 1.0 Å towards the defect's site.", "At a charge of +2, HSE06 leaves a force of 0.7 eV/Å, net of any in the perfect cell, on an atom of a localised state that misses being stable by 0.11 eV, so that state might gain up to some tenths of an eV by relaxing.", "No starting structure put a second hole into the first one's distortion, so a state with two may lie lower than any here, which would deepen its level or add one.", "The charge 0 is stable by only 0.01 eV, which is within this method's error, so it may not be stable at all."]}, "run_times": {"this_property": ["Our DFT code, r²SCAN single point, 2 runs (8 atoms): 8 s (54 k-points) and 8 s (256 k-points) on 4 vCPUs (AMD EPYC).", "Our DFT code, r²SCAN single point with band energies, 3 runs (8 atoms): from 5 s (5×5×5 k-mesh, bands at 4 k-points) to 9 s (54 k-points, bands at 19 k-points) on 4 vCPUs (AMD EPYC), summing to 21 s.", "Our DFT code, HSE06 single point (8 atoms, 5×5×5 k-mesh): 32 s on 16 vCPUs (AMD EPYC).", "Our DFT code, r²SCAN DFPT Γ-point phonons, permittivity and Born charges with their ground state (8 atoms, 108 k-points, 500-point k-mesh for the density and further k-points of its own for the field's response): 44 s on 16 vCPUs (AMD EPYC).", "pydefect, finite-size charge corrections, 26 runs: 2 to 4 s each on 4 vCPUs, summing to 68 s.", "Its runs, timed or not, include those on the perfect crystal, and the semilocal search for the defect's structures."]}}